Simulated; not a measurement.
{"formula": "CaRhSi4", "space_group": "C2/m", "property": "Bader charges", "method": {"name": "r²SCAN, with Bader's analysis of the density", "program": "our DFT code", "known_error": "In our tests on over 100 crystals, our DFT code's and VASP's mean charges of an element differed by 0.01 e in the median, and by about 0.3 e at most, in perchlorates, where our DFT code's match a calculation with all the electrons."}, "notes": ["Sites are numbered by element in the order of the structure's list, and are given only where an element's atoms differ by 0.05 e or more.", "A Bader charge is not an oxidation state: in a salt it's usually smaller, and in an alloy it also counts how the atoms share the space.", "Our own script averages the atoms' charges, and gives any maximum of the density on a bond between two like atoms of a non-metal or metalloid to those atoms.", "Electrons between the atoms, as in an electride, count as an atom's unless the density has a maximum there."], "structure": {"cell": {"a": 10.105, "b": 5.762, "c": 8.239, "beta": 117.3}, "sites": [["Ca", "4i", 0.1858, 0, 0.7869], ["Rh", "4i", 0.4636, 0, 0.1947], ["Si", "4g", 0, 0.229, 0], ["Si", "4i", 0.2321, 0, 0.1933], ["Si", "8j", 0.1328, 0.2118, 0.3723]], "relaxed_in": "r²SCAN", "starting_structure": "a calculated one from the Alexandria database"}, "values": {"mean_charges_e": {"Ca": 1.4, "Rh": -1.35, "Si": -0.01}, "charges_of_unlike_sites_e": {"Si1": 0.24, "Si2": -0.28, "Si3": -0.01}, "mean_basin_volumes_Å3": {"Ca": 13.2, "Rh": 22.7, "Si": 17.7}}, "ground_state": {"method": "r²SCAN", "program": "our DFT code", "energy_above_hull_meV_per_atom": 78, "magnetic_order": "none"}, "run_times": {"this_property": ["Our DFT code, r²SCAN single point with Bader charges (12 atoms, 400 k-points): 15 s on 16 vCPUs (AMD EPYC)."]}}